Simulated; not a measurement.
{"formula": "C15H16N5O3", "space_group": "P-1", "property": "orbital make-up of the electronic states", "method": {"name": "r²SCAN+rVV10, with Löwdin's projections of the states", "program": "our DFT code", "known_error": "In our tests on 61 crystals, our DFT code and VASP agreed within 0.05 eV on a centre and 1 point on a share nine times in ten, but another choice of orbitals often changes a share by 10 to 60% of itself, and typically moves a centre by 0.1 eV, or by 0.3 for an early metal's d and 0.7 for a metal's p."}, "notes": ["Our DFT code projects the states on free atoms' orbitals, made orthogonal by Löwdin's method, and our own script averages over energy, so counts and shares are approximate.", "A shell's centre is the mean energy of the middle 80% of its filled states, over all its element's atoms, and its marks are the means around their 10% and 90% points. Its count includes its share of the bonds, so a formally empty shell has one too.", "What a shell has below the lowest energy that is counted, as in the 2s bands of N, O and F, is left out, so its count can be short.", "Energies are from the valence-band top, and states are counted down to −12 eV. A shell may have gaps between its marks, so its centre is a mean and needn't be a level. Weight in a distant band can pull a mark far out, and the centre too.", "The shares of the highest filled and the lowest empty state are means over any states that are degenerate with them. Those within 0.3 eV can differ, since a flatter band nearby can outweigh that state.", "The rest of the states lies in shells that aren't named, such as most elements' outer s, or in no orbital, as between the atoms.", "The remaining notes are on the crystal's structure and ground state.", "r²SCAN+rVV10 can choose the wrong magnetic order, or give one to a crystal that really has none."], "caution": "The crystal's structure or ground state is in some doubt; see the notes after the results.", "structure": {"cell": {"a": 6.508, "b": 10.251, "c": 10.575, "alpha": 85.89, "beta": 81.06, "gamma": 86.27}, "sites": [["C", "2i", 0.0076, 0.0691, 0.1071], ["C", "2i", 0.0506, 0.1234, 0.4459], ["C", "2i", 0.1462, 0.921, 0.5578], ["C", "2i", 0.1791, 0.9833, 0.9086], ["C", "2i", 0.1851, 0.0524, 0.0167], ["C", "2i", 0.1963, 0.0449, 0.5038], ["C", "2i", 0.1863, 0.443, 0.8623], ["C", "2i", 0.1892, 0.5687, 0.8042], ["C", "2i", 0.2092, 0.3379, 0.7845], ["C", "2i", 0.2333, 0.3625, 0.6525], ["C", "2i", 0.2326, 0.492, 0.6022], ["C", "2i", 0.2575, 0.5217, 0.4619], ["C", "2i", 0.2543, 0.8065, 0.2461], ["C", "2i", 0.2995, 0.573, 0.2056], ["C", "2i", 0.3472, 0.3365, 0.1822], ["H", "2i", 0.0156, 0.1197, 0.1927], ["H", "2i", 0.0889, 0.2206, 0.4058], ["H", "2i", 0.1187, 0.8544, 0.3015], ["H", "2i", 0.1697, 0.4298, 0.9656], ["H", "2i", 0.1759, 0.6532, 0.862], ["H", "2i", 0.2085, 0.238, 0.8259], ["H", "2i", 0.199, 0.306, 0.1609], ["H", "2i", 0.2526, 0.2839, 0.5882], ["H", "2i", 0.2561, 0.7521, 0.6264], ["H", "2i", 0.2386, 0.811, 0.1452], ["H", "2i", 0.3312, 0.0905, 0.0308], ["H", "2i", 0.3505, 0.0789, 0.5048], ["H", "2i", 0.3304, 0.9231, 0.7492], ["H", "2i", 0.3937, 0.8551, 0.2584], ["H", "2i", 0.4201, 0.2566, 0.2357], ["H", "2i", 0.4469, 0.3637, 0.093], ["O", "2i", 0.2922, 0.8469, 0.6154], ["O", "2i", 0.3143, 0.595, 0.0897], ["O", "2i", 0.3564, 0.9709, 0.8221], ["N", "2i", 0.2109, 0.5936, 0.6773], ["N", "2i", 0.2499, 0.647, 0.4207], ["N", "2i", 0.2865, 0.4186, 0.3903], ["N", "2i", 0.2692, 0.6698, 0.2921], ["N", "2i", 0.3122, 0.4476, 0.2624]], "relaxed_in": "r²SCAN+rVV10", "starting_structure": "a measured one from the Crystallography Open Database"}, "values": {"filled_shells": {"C 2p": {"electrons_per_atom": 2.6, "centre_eV": -5.78, "lower_mark_eV": -9.8, "upper_mark_eV": -2.0}, "H 1s": {"electrons_per_atom": 0.6, "centre_eV": -6.48, "lower_mark_eV": -9.9, "upper_mark_eV": -4.0}, "O 2p": {"electrons_per_atom": 4.7, "centre_eV": -4.97, "lower_mark_eV": -9.2, "upper_mark_eV": -1.8}, "N 2p": {"electrons_per_atom": 3.0, "centre_eV": -5.22, "lower_mark_eV": -10.0, "upper_mark_eV": -1.3}}, "shares_within_0.3_eV_of_the_valence_band_top_percent": {"N 2p": 43, "C 2p": 34, "O 2p": 18, "H 1s": 3, "the rest": 2}, "shares_within_0.3_eV_of_the_conduction_band_bottom_percent": {"N 2p": 88, "C 2p": 5, "H 1s": 4, "the rest": 3}, "shares_of_the_highest_filled_state_percent": {"N 2p": 88, "H 1s": 5, "C 2p": 4, "O 2p": 1, "the rest": 2}, "shares_of_the_lowest_empty_state_percent": {"N 2p": 86, "C 2p": 6, "H 1s": 5, "the rest": 3}}, "ground_state": {"method": "r²SCAN+rVV10", "program": "our DFT code", "energy_above_hull_meV_per_atom": 259, "magnetic_order": "antiferromagnetic"}, "notes_on_the_results": {"notes": ["The remaining notes are on the crystal's structure and ground state.", "Its volume ends 8% smaller than in the measured structure from which it began. The calculation leaves out thermal and zero-point expansion.", "Where a spin is spread over several atoms, as here, the gap in r²SCAN+rVV10 was typically about half of HSE06's in our tests."]}, "run_times": {"this_property": ["Our DFT code, r²SCAN+rVV10 single point with density of states (78 atoms, 36 k-points, 324-point k-mesh for the density of states, spin-polarised): 25 min on 16 vCPUs (Intel Xeon)."]}}